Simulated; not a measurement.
{"formula": "KTcCl5", "space_group": "P-1", "property": "refractive index and optical absorption", "method": {"name": "r²SCAN+rVV10 by independent particles, moved to HSE06's gap, without excitons, local fields, phonons or spin–orbit coupling", "program": "dft", "known_error": "We have no test on magnets, and in our tests on 54 other crystals with direct gaps over 1.2 eV, it missed the refractive index measured below the gap by 3% on average."}, "notes": ["In a magnet one shift for all transitions is crude, and those within an ion's own shell, which colour many such crystals, are missing.", "The onsets share the error of HSE06's gap. In our one test on a magnet of a 4d or 5d metal HSE06's gap was about 2 eV wider than the measured one, and in 44 magnetic insulators of 3d metals it missed by 0.7 eV on average.", "The remaining notes are on the crystal's structure and ground state.", "Without a U, the gap in r²SCAN+rVV10 of a compound with moments on an open d shell can be several times too narrow.", "r²SCAN+rVV10 can choose the wrong magnetic order, or give one to a crystal that really has none."], "structure": {"cell": {"a": 6.548, "b": 6.887, "c": 8.872, "alpha": 77.15, "beta": 69.12, "gamma": 72.16}, "sites": [["K", "2i", 0.1534, 0.5388, 0.7263], ["Tc", "1a", 0, 0, 0], ["Tc", "1f", 0.5, 0, 0.5], ["Cl", "2i", 0.1322, 0.0381, 0.7044], ["Cl", "2i", 0.2429, 0.176, 0.014], ["Cl", "2i", 0.2598, 0.6857, 0.0228], ["Cl", "2i", 0.3368, 0.3076, 0.3639], ["Cl", "2i", 0.3785, 0.8088, 0.3779]], "relaxed_in": "r²SCAN+rVV10", "starting_structure": "a calculated one from the Alexandria database"}, "values": {"refractive_index_at_long_wavelengths": 2.05, "electronic_permittivity": 4.21, "refractive_index_at_589_nm": 2.18, "refractive_index_at_589_nm_by_polarisation": {"at 18° from c": 2.16, "at 35° from a": 2.18, "at 13° from b": 2.21}, "birefringence_at_long_wavelengths": 0.051, "birefringence_at_589_nm": 0.05, "abbe_number": null, "onset_of_direct_absorption_at_1_per_μm_eV": 2.92, "onset_above_band_gap_eV": 0.62, "onset_of_direct_absorption_at_10_per_μm_eV": 3.24, "direct_absorption_at_589_nm_per_μm": 0, "efficiency_of_an_ideal_solar_cell_0.5_μm_thick_by_direct_absorption_percent": 6.0}, "ground_state": {"method": "r²SCAN+rVV10", "program": "dft", "energy_above_hull_meV_per_atom": 51, "magnetic_order": "antiferromagnetic"}, "notes_on_the_results": {"notes": ["Every transition is moved up by 1.09 eV, which makes the least direct gap 2.33 eV, as in HSE06. The band gap in HSE06 is 2.31 eV, and without phonons nothing is absorbed between the two.", "The transition across r²SCAN+rVV10's least direct gap is forbidden or nearly so: its Kane energy 2|p|²/m is under 0.01 eV. The first transition at that point whose mean Kane energy is 1 eV or more lies 3.02 eV higher.", "Direct absorption that is under 1 per μm, but can still matter in a thick piece, begins at the least direct gap of 2.33 eV.", "Some polarisation reaches 1 per μm at 2.71 eV, and at 2.97 eV all of them do, a spread of 0.26 eV. The first polarisation lies at 14° from a and the last at 36° from b, 78° apart. In between, the strongest absorption falls back to 0.95 per μm, at 2.85 eV.", "Up to 9 eV, the mean ε₂, smoothed by 0.1 eV, has peaks of 4.2 at 4.2 eV, 3.1 at 6.2 eV and 3.0 at 7.0 eV.", "The mean index rises by 0.1381 from 656 to 486 nm, for an Abbe number of 8.6, which doesn't count, since the crystal absorbs at or near those wavelengths.", "Sunlight (AM1.5G) offers 8.9 mA/cm² above the band gap of 2.31 eV, of which a film 500 nm thick on a mirror, with no reflection at its front, absorbs 3.3. With only the radiative loss of a perfect absorber with that gap, a film's efficiency would be 6.0%.", "The remaining notes are on the crystal's structure and ground state.", "The crystal's relaxation began in space group C2/c with 14 atoms in the primitive cell, and didn't keep that symmetry."]}, "run_times": {"this_property": ["HSE06 single point with band energies (28 atoms, 12 k-points, bands at 6 k-points, spin-polarised): 32 s on 32 vCPUs (AMD EPYC).", "r²SCAN+rVV10 single point with independent-particle optics (28 atoms, 60 k-points, 266 bands, k·p interpolation between the k-points, spin-polarised): 3.5 min on 16 vCPUs (Intel Xeon).", "r²SCAN+rVV10 single point with independent-particle optics (28 atoms, 60 k-points, 1 k-point for the optics, 62 empty bands, spin-polarised): 40 s on 16 vCPUs (AMD EPYC).", "Together these used 83 vCPU-minutes."]}}